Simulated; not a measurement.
{"formula": "KCoC4O4", "space_group": "C2/c", "property": "relaxed structure and formation energy", "method": {"name": "r²SCAN", "program": "dft", "known_error": "On oxides and halides in our tests, it missed measured formation enthalpies by 0.07 eV per atom and volumes by 1% on average. Its competing phases and elements may have used any of our builds. Put on one zero, their energies agreed within 0.13 meV per atom in nine of ten, but about one magnetic run in fifty ended in another state."}, "notes": ["The hull is built from a list of measured and predicted phases of these elements, in the same method. Most of those were relaxed by a learned potential and then loosely by DFT, which in a few left the potential's cell as it was.", "In our tests the cohesive energies of 22 transition metals missed by 0.4 eV per atom on average, and a compound carries its elements' errors in proportion.", "A label such as C1 counts that element's sites, in the structure's order.", "Our list of phases has no other structure of this formula, so none was compared.", "The gap in r²SCAN is typically 20 to 30% too narrow, by our tests."], "structure": {"cell": {"a": 21.494, "b": 5.747, "c": 14.009, "beta": 125.97}, "sites": [["K", "8f", 0.1762, 0.0626, 0.065], ["Co", "8f", 0.1213, 0.3062, 0.2546], ["C", "8f", 0.033, 0.1772, 0.1466], ["C", "8f", 0.1047, 0.4795, 0.3397], ["C", "8f", 0.149, 0.4943, 0.6933], ["C", "8f", 0.1847, 0.0837, 0.3398], ["O", "8f", 0.0262, 0.0944, 0.4223], ["O", "8f", 0.0938, 0.4002, 0.8946], ["O", "8f", 0.1681, 0.35, 0.6572], ["O", "8f", 0.2247, 0.0684, 0.8998]], "relaxed_in": "r²SCAN", "before_relaxation": {"source": "a measured one from the Crystallography Open Database", "space_group": "C2/c", "cell": {"a": 21.866, "b": 5.688, "c": 14.271, "beta": 126.46}, "sites": [["K", "8f", 0.1732, 0.0487, 0.0587], ["Co", "8f", 0.1229, 0.2985, 0.2559], ["C", "8f", 0.0357, 0.1555, 0.1524], ["C", "8f", 0.1058, 0.4776, 0.3387], ["C", "8f", 0.1443, 0.4992, 0.6874], ["C", "8f", 0.1892, 0.0812, 0.3408], ["O", "8f", 0.021, 0.0647, 0.4128], ["O", "8f", 0.0945, 0.4006, 0.8901], ["O", "8f", 0.1583, 0.3566, 0.6458], ["O", "8f", 0.2307, 0.069, 0.8988]]}}, "values": {"formation_energy_eV_per_atom": -0.882, "energy_above_hull_meV_per_atom": 272, "cohesive_energy_eV_per_atom": 5.62, "band_gap_eV": 4.07, "gap_is_direct": false, "least_direct_gap_eV": 4.08, "density_g_per_cm3": 1.99, "volume_Å3_per_atom": 17.51, "magnetic_order": "none", "dimensions_of_bonding": 3, "is_polar": false, "nearest_neighbours_Å": {"C–O": 1.15, "Co–C": 1.73, "K–O": 2.75}, "neighbours": {"K": "6 O at 2.75 to 3.36 Å and 3 C (1 at 3.28, 1 at 3.36 and 1 at 3.37 Å) [1 more O at 3.65 Å]", "Co": "4 C (2 at 1.73, 1 at 1.74 and 1 at 1.75 Å) [CoC₄ tetrahedron, angles 103 to 118°]", "C1, C2 and C4": "1 O at 1.15 to 1.17 Å and 1 Co at 1.73 to 1.75 Å (O–C–Co 176 to 178°)", "C3": "1 O at 1.16 Å, 1 Co at 1.73 Å (O–C–Co 176°) and 2 K at 3.28 and 3.36 Å", "O1 and O2": "1 C at 1.15 to 1.16 Å and 1 K at 2.76 Å", "O3": "1 C at 1.16 Å and 2 K at 2.75 and 3.36 Å", "O4": "1 C at 1.17 Å and 2 K at 2.84 and 3.05 Å"}, "shortest_distances_of_other_pairs_Å": {"K–Co": 3.75}, "lowest_mixture_of_other_formulas": [{"formula": "CoCO3", "space_group": "R-3c", "share_of_atoms": 0.35, "formation_energy_eV_per_atom": -1.383, "structure_is_from": "the Materials Project"}, {"formula": "K2CO3", "space_group": "P2_1/c", "share_of_atoms": 0.3, "formation_energy_eV_per_atom": -1.914, "structure_is_from": "the Materials Project"}, {"formula": "C", "share_of_atoms": 0.28}, {"formula": "Co3O4", "space_group": "Fd-3m", "share_of_atoms": 0.07, "formation_energy_eV_per_atom": -1.364, "structure_is_from": "the Materials Project"}], "energy_above_that_mixture_meV_per_atom": 272}, "measured": ["Measured at an unlisted temperature: a = 21.866 Å, b = 5.688 Å, c = 14.271 Å and β = 126.46° (Klüfers, Zeitschrift für Kristallographie 167, 253, 1984; COD 8104437). The relaxed volume is 1.9% smaller. In the measured cell, the relaxed fractional coordinates put every atom within 0.21 Å of its measured place.", "Measured: volume 17.84 Å³/atom (diffraction)."], "notes_on_the_results": {"notes": ["DFT reaches this structure both by itself and after a learned potential has taken the relaxation's first steps. No distortion of lower symmetry was looked for, except any that an order of spins or orbitals brings, so the crystal may be unstable against one.", "The formation energy is relative to bcc K, ferromagnetic fcc Co (lower in r²SCAN than its usual form), graphite and O₂ molecules.", "The relaxed crystal is itself among the listed phases, one from the Materials Project, and the Materials Project or the COD lists a sample in its space group.", "No moments survive from a start with parallel spins.", "The band gap is indirect, from the zone-boundary point k = (0.5, 0.5, 0) to a point near k = (1, 0.39, 0). At their nearest, the two edges' k-points lie 0.22 Å⁻¹ apart. The least direct gap lies at a point near k = (0.67, 0.44, 0). Here k is in the reciprocal axes of the conventional cell."]}, "run_times": {"relaxation_and_ground_state": ["The learned potential PET-OMat, first guess at the structure, which DFT may not use (40 atoms): 16 s on 4 vCPUs (AMD EPYC).", "r²SCAN single point, 5 runs (40 atoms): from 17 s to 19 s (both of those: 24 k-points, spin-polarised) on 16 vCPUs (AMD EPYC), summing to 89 s.", "r²SCAN relaxation, 3 runs (40 atoms): from 11 s (24 k-points, 2 steps) to 26 s (24 k-points, 8 steps) on 16 vCPUs (AMD EPYC), summing to 53 s.", "r²SCAN single point with band energies, 2 runs (40 atoms, 24 k-points): 22 s (bands at 39 k-points) and 26 s (bands at 60 k-points) on 16 vCPUs (AMD EPYC).", "Together these used 52 vCPU-minutes."]}}